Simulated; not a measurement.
{"formula": "Ca5Sn4", "space_group": "C2/m", "property": "relaxed structure and formation energy", "method": {"name": "r²SCAN", "program": "dft", "known_error": "On alloys and other crystals with few anions or none in our tests, it missed measured formation enthalpies by 0.05 eV per atom and volumes by 1.5% on average. Its competing phases and elements may have used any of our builds. Put on one zero, their energies agreed within 0.13 meV per atom in nine of ten, but about one magnetic run in fifty ended in another state."}, "notes": ["A learned potential took the relaxation's first steps, and DFT finished it. No distortion of lower symmetry was looked for, except any that an order of spins or orbitals brings, so the crystal may be unstable against one.", "The values with spin–orbit coupling rest on a further run, with no atom moved. All the others leave it out.", "The hull is built from a list of measured and predicted phases of these elements, in the same method. Most of those were relaxed by a learned potential and then loosely by DFT, which in a few left the potential's cell as it was.", "The states at the Fermi level are averaged over about 0.1 eV.", "A label such as Ca1 counts that element's sites, in the structure's order.", "The formation energy is relative to fcc Ca and grey Sn.", "r²SCAN puts grey tin, the reference for Sn, about 0.1 eV per atom too far below white tin, the metal (against the real difference in Mehl et al., arXiv:2010.07168). So a metal's formation energy can be about 0.1 eV too high for each Sn atom, as our fit to measured intermetallics also finds, with a wide scatter. That changes its energy above the hull only where elemental Sn is a competing phase."], "values": {"formation_energy_eV_per_atom": -0.732, "energy_above_hull_meV_per_atom": 23, "cohesive_energy_eV_per_atom": 3.34, "band_gap_eV": 0.0, "states_at_fermi_level_per_eV_per_atom": 0.34, "unenhanced_sommerfeld_coefficient_mJ_per_K2_per_mol_of_atoms": 0.79, "density_g_per_cm3": 4.03, "volume_Å3_per_atom": 30.89, "magnetic_order": "none", "formation_energy_with_spin_orbit_eV_per_atom": -0.734, "band_gap_with_spin_orbit_eV": 0.0, "states_at_fermi_level_with_spin_orbit_per_eV_per_atom": 0.34, "dimensions_of_bonding": 3, "is_polar": false, "nearest_neighbours_Å": {"Sn–Sn": 2.92, "Ca–Sn": 3.15}, "neighbours": {"Ca1": "4 Sn at 3.15 Å and 8 Ca (4 at 3.73, 2 at 3.87 and 2 at 3.93 Å)", "Ca2": "7 Sn at 3.23 to 3.48 Å and 3 Ca (1 at 3.67, 1 at 3.70 and 1 at 3.93 Å)", "Ca3": "6 Sn at 3.30 to 3.45 Å and 4 Ca (1 at 3.67, 2 at 3.73 and 1 at 3.87 Å)", "Sn1": "2 Sn at 2.92 and 2.96 Å and 7 Ca at 3.23 to 3.48 Å", "Sn2": "1 Sn at 2.92 Å and 8 Ca at 3.15 to 3.45 Å"}, "lowest_mixture_of_other_formulas": [{"formula": "CaSn", "space_group": "Cmcm", "share_of_atoms": 0.667, "formation_energy_eV_per_atom": -0.75, "structure_is_from": "the Materials Project"}, {"formula": "Ca2Sn", "space_group": "Pnma", "share_of_atoms": 0.333, "formation_energy_eV_per_atom": -0.766, "structure_is_from": "the Materials Project"}], "energy_above_that_mixture_meV_per_atom": 23}, "structure": {"cell": {"a": 11.394, "b": 4.889, "c": 10.759, "beta": 111.93}, "sites": [["Ca", "2a", 0, 0, 0], ["Ca", "4i", 0.0923, 0, 0.3903], ["Ca", "4i", 0.2439, 0, 0.828], ["Sn", "4i", 0.3749, 0, 0.3889], ["Sn", "4i", 0.4506, 0, 0.1583]], "relaxed_in": "r²SCAN", "before_relaxation": {"source": "a calculated one from the Alexandria database", "space_group": "C2/m", "cell": {"a": 11.468, "b": 4.895, "c": 10.761, "beta": 111.88}, "sites": [["Ca", "2a", 0, 0, 0], ["Ca", "4i", 0.0915, 0, 0.3885], ["Ca", "4i", 0.2451, 0, 0.8287], ["Sn", "4i", 0.3737, 0, 0.3901], ["Sn", "4i", 0.4501, 0, 0.1579]]}}, "notes_on_the_results": {"notes": ["Another structure of this formula, one built by analogy with a form of Yb₅Sn₄, in space group Pnma, lies 6 meV per atom above the crystal.", "No moments survive from a start with parallel spins. The first, coarse run had moments, which died in the relaxation."]}, "run_times": {"relaxation_and_ground_state": ["The learned potential PET-MAD, first guess at the structure, which DFT may not use (9 atoms): 12 s on 4 vCPUs (Intel Xeon).", "r²SCAN single point, 2 runs (9 atoms): 14 s (120 k-points, light settings) and 21 s (50 k-points, spin-polarised) on 4 vCPUs (AMD EPYC).", "r²SCAN single point, 2 runs (9 atoms): 8 s (120 k-points, spin-polarised, light settings) and 22 s (320 k-points) on 16 vCPUs (AMD EPYC).", "r²SCAN relaxation (9 atoms, 144 k-points, spin-polarised, 4 steps): 25 s on 16 vCPUs (AMD EPYC).", "r²SCAN single point with band energies (9 atoms, 192 k-points, bands at 270 k-points): 14 s on 16 vCPUs (AMD EPYC).", "r²SCAN single point with density of states (9 atoms, 100 k-points, 800-point k-mesh for the density of states): 16 s on 16 vCPUs (AMD EPYC).", "r²SCAN+SOC single point with density of states (9 atoms, 100 k-points, 800-point k-mesh for the density of states): 66 s on 16 vCPUs (AMD EPYC).", "Together these used 43 vCPU-minutes."]}}